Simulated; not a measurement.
{"material": "amorphous Si₃₅Se₆₅", "nominal_atomic_percent": {"Se": 65.0, "Si": 35.0}, "how_its_cells_were_made": "A learned potential (a NEP) cooled 6 melts of about 100 atoms (starting temperature 1200 K) at 0.7 K/ps, under 0.3 GPa, and another, PET-MAD, annealed them. VASP, in r²SCAN+rVV10 without spin, then relaxed each glass's atoms and volume at 0 K. The melts were cooled under a load, which was chosen to bring six trial glasses near their measured densities. So fast a quench leaves more disorder than a real glass has, and the composition may really crystallise or unmix.", "cells": 6, "density": {"method": "The volume that VASP's r²SCAN+rVV10 gave after the learned potential's quench.", "known_error": "It was about 4% under the measured density in 32 chalcogenide glasses and films.", "g_per_cm3": 3.27}, "thermal_conductivity": {"method": "Calculated by the harmonic theory of Allen and Feldman, in r²SCAN+rVV10 without spin, by our plane-wave PAW DFT code. That relaxed each cell's atoms again at its volume, to 0.003 eV/Å, and found its force constants by perturbation theory, at 300 eV and Γ. They were interpolated to 4×4×4 wavevectors, with the long-ranged forces of the Born charges. A mode's diffusivity sums its couplings to the others by the heat flux, and we gave that sum's delta function a Gaussian's standard deviation of 0.5 to 0.52 meV, which is four spacings of the lower half of the modes. The modes have Bose–Einstein statistics, and the structure is frozen at every temperature. Anharmonicity, the long free paths of sound waves, any electrons' heat and a film's interfaces are left out.", "known_error": "It usually reads low, and it failed its check on changes. For about 35 chalcogenide glasses and films at room temperature, it gave a median of about 0.75 of the measured value, and 0.6 to 1.15 for eight in ten. Most bulk selenides read about 0.7, as did Ge₂Sb₂Te₅, the best-measured film, while one laboratory's films and two Te-rich glasses mostly read high. It followed the changes among bulk Ge–Ga–Se glasses, but among like tellurides it did worse than assuming none. Other temperatures are unchecked, and many such glasses soften or crystallise below 600 K.", "numerical_tests": "In tests on about ten chalcogenide cells, another k-point moved the value at 300 K by up to 4%, and the recommended 500 eV by about 1% at most. Leaving out the Born charges' forces lowered it by 2 to 6%. VASP's force constants, with our own sum, gave 7% more in one cell. Twice the atoms moved GeSe₂'s by −1 ± 3%.", "at_300_k_w_per_m_k": 0.173, "its_standard_error_over_the_cells": 0.003, "by_cell_at_300_k_w_per_m_k": {"1": 0.181, "2": 0.173, "3": 0.183, "4": 0.166, "5": 0.171, "6": 0.168}, "thermal_diffusivity_at_300_k_mm2_per_s": 0.147, "by_temperature_w_per_m_k": {"100 K": 0.135, "150 K": 0.151, "200 K": 0.162, "250 K": 0.169, "300 K": 0.173, "400 K": 0.179, "500 K": 0.181, "600 K": 0.183}}, "minimum_thermal_conductivity": {"method": "Cahill and Pohl's formula, for comparison, with the speeds of sound from Voigt's averages of VASP's r²SCAN+rVV10 elastic constants. For those a learned potential proposed how the ions follow a strain.", "known_error": "It reads high. For about 35 chalcogenides, the value at 300 K was a median 1.3 times the measured one, and 1.1 to 2.1 for eight in ten. Such cells' Young's moduli average about 14% under the measured ones, so the speeds are probably a little low.", "longitudinal_and_transverse_speeds_km_per_s": [2.4, 1.34], "at_300_k_w_per_m_k": 0.28, "at_high_temperature_w_per_m_k": 0.29}, "thermodynamics": {"method": "Our harmonic sums over the same r²SCAN+rVV10 modes of our DFT code, at constant volume.", "known_error": "They weren't checked against measurements. They leave out anharmonicity, expansion, the glass transition and the configurational entropy.", "heat_capacity_j_per_g_k": {"100 K": 0.225, "150 K": 0.283, "200 K": 0.321, "250 K": 0.345, "300 K": 0.361, "400 K": 0.38, "500 K": 0.389, "600 K": 0.395}, "vibrational_entropy_at_300_k_j_per_k_and_mole_of_atoms": 33.9, "zero_point_energy_mev_per_atom": 40.2}, "vibrations": {"method": "Our sums over the same harmonic r²SCAN+rVV10 modes and Allen–Feldman diffusivities of our DFT code, with the cells pooled. A participation ratio is 1 where all atoms share a mode's energy equally.", "known_error": "They weren't checked against measurements. In four cells of various glasses, VASP's wavenumbers agreed within about 5 cm⁻¹ (root mean square). So small a cell describes the lowest band poorly, and overstates a localised mode's participation ratio.", "columns": ["per cent of the modes", "their mean diffusivity in mm²/s", "per cent of the conductivity at 300 K", "their mean participation ratio at Γ", "per cent of the infrared intensity at Γ, by the Born charges of every cell"], "by_wavenumber_per_cm": {"0 to 50": [11.5, 0.359, 31.8, 0.36, 0.3], "50 to 100": [19.2, 0.199, 29.1, 0.36, 0.8], "100 to 150": [17.9, 0.132, 17.6, 0.38, 1.2], "150 to 200": [7.7, 0.067, 3.7, 0.24, 0.6], "200 to 250": [8.7, 0.024, 1.5, 0.13, 1.3], "250 to 300": [2.3, 0.009, 0.1, 0.06, 4.6], "300 to 350": [4.5, 0.014, 0.4, 0.06, 8.9], "350 to 400": [7.5, 0.141, 6.2, 0.16, 53.8], "400 to 450": [8.7, 0.117, 5.6, 0.18, 15.2], "450 to 500": [9.9, 0.076, 3.8, 0.16, 11.6], "500 to 550": [2.0, 0.015, 0.1, 0.05, 1.7], "550 to 600": [0.1, 0.005, 0.0, null, 0.0]}}, "dielectric_response": {"method": "Perturbation theory in r²SCAN+rVV10 by our DFT code, on one shifted k-point, with the ions' part from the harmonic modes at Γ. One soft mode can dominate that part in a cell, so these are medians over every cell.", "known_error": "These weren't checked against measurements, and defect levels in a quenched cell's gap can inflate them. In 99 chalcogenide cells the electronic constant was a median 6% above that of a method in VASP, and the static one 9%.", "electronic_dielectric_constant": 4.78, "static_dielectric_constant": 6.44, "mean_born_charges_e": {"Se": -1.11, "Si": 2.07}}, "run_times": ["r²SCAN+rVV10 relaxation, perturbation theory with a field and Allen–Feldman sums in our DFT code, 6 runs (100 atoms): 802 to 886 s each on 16 vCPUs (AMD EPYC)."]}